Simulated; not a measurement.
{"formula": "Sr2Pd6CuSi", "space_group": "C2/m", "property": "relaxed structure and formation energy", "method": {"name": "r²SCAN", "program": "dft", "known_error": "On alloys and other crystals with few anions or none in our tests, it missed measured formation enthalpies by 0.05 eV per atom and volumes by 1.5% on average. Its competing phases and elements may have used any of our builds. Put on one zero, their energies agreed within 0.13 meV per atom in nine of ten, but about one magnetic run in fifty ended in another state."}, "notes": ["A learned potential took the relaxation's first steps, and DFT finished it. No distortion of lower symmetry was looked for, except any that an order of spins or orbitals brings, so the crystal may be unstable against one.", "The hull is built from a list of measured and predicted phases of these elements, in the same method. Most of those were relaxed by a learned potential and then loosely by DFT, which in a few left the potential's cell as it was.", "In our tests the cohesive energies of 22 transition metals missed by 0.4 eV per atom on average, and a compound carries its elements' errors in proportion.", "The states at the Fermi level are averaged over about 0.1 eV.", "A label such as Pd1 counts that element's sites, in the structure's order.", "The formation energy is relative to fcc Sr (ferromagnetic in r²SCAN, unlike the real metal; the moments lower that metal by about 8 meV per Sr atom), fcc Pd (ferromagnetic in r²SCAN, unlike the real metal; the moments lower that metal by about 10 meV per Pd atom), fcc Cu and diamond Si.", "Our list of phases has no other structure of this formula, so none was compared."], "values": {"formation_energy_eV_per_atom": -0.534, "energy_above_hull_meV_per_atom": 102, "cohesive_energy_eV_per_atom": 4.21, "band_gap_eV": 0.0, "states_at_fermi_level_per_eV_per_atom": 0.33, "unenhanced_sommerfeld_coefficient_mJ_per_K2_per_mol_of_atoms": 0.77, "density_g_per_cm3": 7.54, "volume_Å3_per_atom": 19.93, "magnetic_order": "none", "dimensions_of_bonding": 3, "is_polar": false, "nearest_neighbours_Å": {"Pd–Si": 2.35, "Pd–Cu": 2.54, "Sr–Pd": 3.12}, "neighbours": {"Sr": "11 Pd at 3.12 to 3.53 Å and 2 Cu at 3.49 Å", "Pd1": "1 Si at 2.41 Å, 1 Cu at 2.54 Å, 4 Pd (2 at 2.72 and 2 at 2.73 Å) and 3 Sr (2 at 3.12 and 1 at 3.26 Å)", "Pd2": "1 Si at 2.35 Å, 1 Cu at 2.54 Å, 4 Pd at 2.72 to 2.83 Å and 4 Sr at 3.14 to 3.53 Å", "Cu": "6 Pd at 2.54 Å and 4 Sr at 3.49 Å", "Si": "6 Pd (4 at 2.35 and 2 at 2.41 Å)"}, "shortest_distances_of_other_pairs_Å": {"Sr–Si": 3.68}, "lowest_mixture_of_other_formulas": [{"formula": "Sr2Pd6Si", "space_group": "R-3m", "share_of_atoms": 0.9, "formation_energy_eV_per_atom": -0.707, "structure_is_by_analogy": true}, {"formula": "Cu", "share_of_atoms": 0.1}], "energy_above_that_mixture_meV_per_atom": 102}, "structure": {"cell": {"a": 11.66, "b": 5.576, "c": 8.019, "beta": 130.14}, "sites": [["Sr", "4i", 0.2653, 0, 0.8046], ["Pd", "4i", 0.2511, 0, 0.3847], ["Pd", "8j", 0.009, 0.2458, 0.2747], ["Cu", "2a", 0, 0, 0], ["Si", "2d", 0, 0.5, 0.5]], "relaxed_in": "r²SCAN", "before_relaxation": {"source": "a calculated one from the Alexandria database", "space_group": "C2/m", "cell": {"a": 11.706, "b": 5.677, "c": 8.059, "beta": 129.59}, "sites": [["Sr", "4i", 0.2673, 0, 0.804], ["Pd", "4i", 0.2515, 0, 0.3838], ["Pd", "8j", 0.0087, 0.2452, 0.2765], ["Cu", "2a", 0, 0, 0], ["Si", "2d", 0, 0.5, 0.5]]}}, "notes_on_the_results": {"notes": ["No lower state came from starting with parallel spins."]}, "run_times": {"relaxation_and_ground_state": ["The learned potential PET-MAD, first guess at the structure, which DFT may not use (10 atoms): 9 s on 4 vCPUs (Intel Xeon).", "r²SCAN single point, 2 runs (10 atoms): 15 s (45 k-points, spin-polarised) and 17 s (180 k-points, light settings) on 4 vCPUs (Intel Xeon).", "r²SCAN single point, 3 runs (10 atoms): from 8 s (180 k-points, spin-polarised, light settings) to 19 s (486 k-points) on 16 vCPUs, summing to 38 s.", "r²SCAN relaxation, 2 runs (10 atoms): 19 s (200 k-points, 5 steps) and 43 s (486 k-points, 4 steps) on 16 vCPUs (Intel Xeon).", "r²SCAN single point with band energies (10 atoms, 245 k-points, bands at 300 k-points): 8 s on 16 vCPUs (AMD EPYC).", "Together these used 32 vCPU-minutes."]}}